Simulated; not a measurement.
{"formula": "Li2Ba2NpS5", "space_group": "C2/m", "property": "altermagnetism and spin splitting", "method": {"name": "r²SCAN", "program": "dft", "known_error": "Its classing of a given order agreed with a second analysis for all 137 antiferromagnets in our tests, so it is as sure as the calculated order and structure."}, "notes": ["These values belong to the calculated collinear order, which may well not be the real one, and another order would have others.", "The values leave out spin–orbit coupling.", "The remaining notes are on the crystal's structure and ground state.", "A partly filled 5f shell has several states in r²SCAN, and a calculation can end in one that is up to 0.1 eV per atom above the lowest, with another gap and another ranking of the magnetic orders.", "The moments on neptunium are the spins alone, without the orbital moment, which opposes the spin and is usually as large or larger. The real moments on neptunium, and their order, may be quite different, or they may vanish.", "r²SCAN puts the filled 5f levels of neptunium too high and the empty ones too low, so the real gap may be much wider than r²SCAN's.", "With spin–orbit coupling a gap in r²SCAN is usually too narrow, so it needn't be nearer the real one than the gap without.", "r²SCAN can choose the wrong magnetic order, or give one to a crystal that really has none."], "values": {"is_altermagnet": false, "largest_spin_moment_within_a_sphere_μB": 2.93}, "structure": {"cell": {"a": 13.719, "b": 4.169, "c": 9.755, "beta": 118.32}, "sites": [["Li", "4i", 0.4287, 0, 0.6754], ["Ba", "4i", 0.1715, 0, 0.7167], ["Np", "2a", 0, 0, 0], ["S", "2d", 0, 0.5, 0.5], ["S", "4i", 0.1538, 0, 0.2954], ["S", "4i", 0.3952, 0, 0.0648]], "relaxed_in": "r²SCAN", "starting_structure": "a guess, made by putting other elements into another crystal's structure, and relaxing or resizing it with learned potentials"}, "ground_state": {"method": "r²SCAN", "program": "dft", "energy_above_hull_meV_per_atom": 0, "magnetic_order": "antiferromagnetic"}, "notes_on_the_results": {"notes": ["In the calculated order, spins are opposed in all of the Np–Np pairs at 4.17 Å. The real crystal's pattern can be another.", "It isn't an altermagnet, since a translation takes one spin's atoms to the other's, which makes the two spins' bands the same at every k-point. None of the orders that were searched is one."]}}